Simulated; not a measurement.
{"formula": "Bi2O2(SeO3)", "space_group": "Aem2", "property": "dielectric response", "method": {"name": "r²SCAN perturbation theory for the field, and r²SCAN+rVV10 finite displacements for the vibrations, at 0 K", "program": "dft"}, "notes": ["r²SCAN can greatly overstate the polar distortion of a salt of Pb or Bi, and the frequencies and the static permittivity may then be well off.", "The indices and the reflectance, at normal incidence, hold well below the gap and above the vibrations, and the polarisability is by Clausius and Mossotti's relation. A single permittivity is a mean over directions, and the single index and the reflectance follow from the mean electronic permittivity. The principal indices are listed lowest first, and the birefringence is their spread.", "Tensors have x along a and y in the plane of a and b, and a Born tensor is that of the atom at its site's listed position, with a row for each direction of the field. An element's sites are numbered in the structure's order.", "The listed frequencies are harmonic, at Γ and transverse, with each degenerate set given once. Stability away from Γ wasn't calculated.", "The remaining notes are on the crystal's structure and ground state.", "Without spin–orbit coupling, a wide gap in r²SCAN+rVV10 of an oxide of Bi is typically within about 10% of the measured edge of absorption.", "With spin–orbit coupling a gap in r²SCAN+rVV10 is usually too narrow, so it needn't be nearer the real one than the gap without."], "caution": "Some of these results are doubtful; see the notes after them.", "structure": {"cell": {"a": 11.325, "b": 16.244, "c": 5.475}, "sites": [["Bi", "4c", 0.1193, 0.25, 0], ["Bi", "4c", 0.379, 0.25, 0.4682], ["Bi", "8d", 0.1113, 0.0851, 0.4653], ["Se", "8d", 0.3599, 0.0852, 0.9533], ["O", "4a", 0, 0, 0.2499], ["O", "4c", 0.2045, 0.25, 0.3635], ["O", "8d", 0.0109, 0.1625, 0.1958], ["O", "8d", 0.2301, 0.0549, 0.0796], ["O", "8d", 0.3029, 0.1565, 0.7524], ["O", "8d", 0.4221, 0.1452, 0.1732]], "relaxed_in": "r²SCAN+rVV10", "starting_structure": "a measured one from the Crystallography Open Database"}, "values": {"static_permittivity": null, "electronic_permittivity": 4.79, "ionic_permittivity": null, "refractive_index": 2.19, "principal_refractive_indices": [2.127, 2.183, 2.251], "birefringence": 0.123, "reflectance_below_the_gap": 0.139, "electronic_polarisability_Å3_per_formula_unit": 16.8, "static_permittivity_tensor": null, "electronic_permittivity_tensor": [[4.53, 0, 0], [0, 4.77, 0], [0, 0, 5.07]], "born_charges_e": [{"site": "Bi1", "mean": 4.06, "tensor": [[3.67, 0, 0.43], [0, 3.9, 0], [0.26, 0, 4.61]]}, {"site": "Bi2", "mean": 4.6, "tensor": [[4.39, 0, 0.23], [0, 4.22, 0], [-0.55, 0, 5.19]]}, {"site": "Bi3", "mean": 4.45, "tensor": [[3.61, -0.22, -0.36], [0, 4.96, -0.15], [-0.3, 0.27, 4.78]]}, {"site": "Se", "mean": 2.98, "tensor": [[3.29, 1.06, 0.54], [1.12, 2.53, -0.65], [0.78, -1.05, 3.12]]}, {"site": "O1", "mean": -2.7, "tensor": [[-1.93, -0.39, 0], [-0.52, -3.22, 0], [0, 0, -2.96]]}, {"site": "O2", "mean": -2.51, "tensor": [[-3.12, 0, -1.37], [0, -1.88, 0], [-1.04, 0, -2.53]]}, {"site": "O3", "mean": -2.63, "tensor": [[-2.19, -0.46, -0.13], [-0.53, -2.85, 0.54], [-0.4, -0.12, -2.86]]}, {"site": "O4", "mean": -2.15, "tensor": [[-2.64, -0.48, 0.98], [-1.4, -1.9, 0.56], [0.84, 0.09, -1.91]]}, {"site": "O5", "mean": -2.23, "tensor": [[-1.61, 0.11, -0.09], [0.14, -2.22, 0.88], [-0.43, 1.86, -2.85]]}, {"site": "O6", "mean": -2.14, "tensor": [[-1.97, -0.99, -0.81], [-0.42, -2.02, -1.09], [-0.4, -1.18, -2.44]]}], "infrared_active_frequencies_cm-1": [18, 53, 55, 56, 64, 65, 66, 71, 78, 80, 80, 84, 86, 94, 95, 102, 113, 116, 125, 126, 129, 133, 136, 137, 146, 149, 154, 159, 163, 171, 171, 195, 199, 209, 229, 231, 233, 257, 277, 285, 289, 309, 329, 338, 342, 346, 371, 377, 380, 392, 396, 416, 417, 426, 436, 476, 515, 519, 559, 575, 615, 630, 649, 654, 662, 692, 727, 773, 793, 807, 817], "permittivity_that_each_adds": null, "other_optical_frequencies_cm-1": [42, 57, 62, 73, 83, 94, 124, 135, 150, 164, 190, 216, 268, 325, 371, 416, 440, 489, 525, 664, 693, 797], "highest_polar_longitudinal_frequency_cm-1": 820}, "ground_state": {"method": "r²SCAN+rVV10", "program": "dft", "energy_above_hull_meV_per_atom": 0, "magnetic_order": "none"}, "notes_on_the_results": {"notes": ["Light that passes straight through the layers has indices of 2.183 and 2.251, which differ by 0.067.", "The static permittivity is too unsure to count as a result. A polar vibration, at 18 cm⁻¹, is too near zero to tell whether the crystal would distort, since for such a vibration a real frequency under 20 cm⁻¹ can't be told from an imaginary one. As calculated, the static permittivity would be 13.8 along a, 137 along b and 30.6 along c, with a mean of 60.3. The polar vibrations' mean frequency, weighted by what each adds and taken over inverse squares, is only roughly 21 cm⁻¹.", "The lowest optical vibration's kinetic energy is 63% Bi and 28% O, and the highest one's 90% O.", "The remaining notes are on the crystal's structure and ground state.", "The ground state's band edges weren't searched for again with spin–orbit coupling, so its gap with that may be too wide."], "on_the_method": {"known_error": "In our tests of r²SCAN on salts of Pb or Bi, without spin–orbit coupling, no electronic permittivity under 10 was compared with a measurement."}}, "run_times": {"this_property": ["r²SCAN+rVV10 finite-difference Γ-point phonons with their ground state (32 atoms, 24 k-points): 27 min on 16 vCPUs (AMD EPYC).", "r²SCAN DFPT permittivity and Born charges with their ground state (32 atoms, 24 k-points, 128-point k-mesh for the field's response in a reduced basis): 4.8 min on 16 vCPUs (AMD EPYC).", "Together these used 8.5 vCPU-hours."]}}